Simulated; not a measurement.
{"formula": "TiNi2In5", "space_group": "I4/mmm", "property": "relaxed structure and formation energy", "method": {"name": "r²SCAN", "program": "dft", "known_error": "On alloys and other crystals with few anions or none in our tests, it missed measured formation enthalpies by 0.05 eV per atom and volumes by 1.5% on average. Its competing phases and elements may have used any of our builds. Put on one zero, their energies agreed within 0.13 meV per atom in nine of ten, but about one magnetic run in fifty ended in another state."}, "notes": ["A learned potential took the relaxation's first steps, and DFT finished it. No distortion of lower symmetry was looked for, except any that an order of spins or orbitals brings, so the crystal may be unstable against one.", "The hull is built from a list of measured and predicted phases of these elements, in the same method. Most of those were relaxed by a learned potential and then loosely by DFT, which in a few left the potential's cell as it was.", "In our tests the cohesive energies of 22 transition metals missed by 0.4 eV per atom on average, and a compound carries its elements' errors in proportion.", "The states at the Fermi level are averaged over about 0.1 eV.", "A label such as In1 counts that element's sites, in the structure's order.", "The formation energy is relative to ω-Ti (lower in r²SCAN than its usual form), ferromagnetic fcc Ni and tetragonal In.", "Our list of phases has no other structure of this formula, so none was compared."], "caution": "Some of these results are doubtful; see the notes after them.", "values": {"formation_energy_eV_per_atom": -0.122, "energy_above_hull_meV_per_atom": 121, "cohesive_energy_eV_per_atom": 3.37, "band_gap_eV": 0.0, "states_at_fermi_level_per_eV_per_atom": 0.35, "unenhanced_sommerfeld_coefficient_mJ_per_K2_per_mol_of_atoms": 0.83, "density_g_per_cm3": 8.5, "volume_Å3_per_atom": 18.06, "magnetic_order": "antiferromagnetic", "kind_of_order_is_decided_in_this_method": false, "net_moment_μB_per_formula_unit": 0.0, "dimensions_of_bonding": 3, "is_polar": false, "nearest_neighbours_Å": {"Ni–In": 2.63, "Ti–In": 3.03}, "neighbours": {"Ti": "12 In (4 at 3.03 and 8 at 3.14 Å) [cuboctahedron]", "Ni": "8 In (4 at 2.63 and 4 at 2.76 Å) and 4 Ni at 3.03 Å [distorted cuboctahedron]", "In1": "4 Ti at 3.03 Å and 8 In at 3.14 Å [cuboctahedron]", "In2": "4 Ni (2 at 2.63 and 2 at 2.76 Å), 6 In (4 at 3.03 and 2 at 3.14 Å) and 2 Ti at 3.14 Å"}, "shortest_distances_of_other_pairs_Å": {"Ti–Ni": 3.83}, "lowest_mixture_of_other_formulas": [{"formula": "Ni2In3", "space_group": "P-3m1", "share_of_atoms": 0.58, "formation_energy_eV_per_atom": -0.223, "structure_is_from": "the Materials Project"}, {"formula": "Ti2In5", "space_group": "P4/mbm", "share_of_atoms": 0.375, "formation_energy_eV_per_atom": -0.251, "structure_is_from": "the Materials Project"}, {"formula": "Ti2Ni2In", "space_group": "P4_2/mnm", "share_of_atoms": 0.045, "formation_energy_eV_per_atom": -0.444, "structure_is_from": "the Materials Project"}], "energy_above_that_mixture_meV_per_atom": 121}, "structure": {"cell": {"a": 4.281, "c": 15.763}, "sites": [["Ti", "2a", 0, 0, 0], ["Ni", "4e", 0, 0, 0.2432], ["In", "2b", 0, 0, 0.5], ["In", "8g", 0, 0.5, 0.1459]], "relaxed_in": "r²SCAN", "before_relaxation": {"source": "a guess, made by putting other elements into a structure that a learned potential had relaxed, and scaling its cell", "space_group": "I4/mmm", "cell": {"a": 4.342, "c": 15.759}, "sites": [["Ti", "2a", 0, 0, 0], ["Ni", "4e", 0, 0, 0.2425], ["In", "2b", 0, 0, 0.5], ["In", "8g", 0, 0.5, 0.1434]]}}, "notes_on_the_results": {"notes": ["The magnetic order is undecided, since the lowest states are too close to rank with confidence. DFT often gives a metal weak moments that the real one lacks, so this one's may not be real."]}, "run_times": {"relaxation_and_ground_state": ["The learned potential PET-OMat, first guess at the structure, which DFT may not use (8 atoms): 7 s on 4 vCPUs (Intel Xeon).", "r²SCAN single point, 8 runs: from 7 s (8 atoms, 243 k-points, light settings) to 37 s (16 atoms, 128 k-points, spin-polarised, light settings) on 4 vCPUs, summing to 2.4 min.", "r²SCAN single point, 3 runs (16 atoms, spin-polarised): from 18 s (288 k-points) to 27 s (144 k-points, light settings) on 16 vCPUs (AMD EPYC), summing to 66 s.", "r²SCAN relaxation, 2 runs (8 atoms, 243 k-points, spin-polarised): 11 s (5 steps) and 11 s (6 steps) on 16 vCPUs (AMD EPYC).", "r²SCAN single point with band energies (16 atoms, 288 k-points, bands at 102 k-points, spin-polarised): 33 s on 16 vCPUs (AMD EPYC).", "Together these used 42 vCPU-minutes."]}}